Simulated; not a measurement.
{"formula": "Cu10Hg3Zn2Sn5S20", "space_group": "C2", "property": "surface energy and band edges", "of": {"face": "(1 1 6)", "terminations": ["20 S, with Cu10Hg3Zn2Sn5 at 0.79 Å beneath it as cut", "Cu10Hg3Zn2Sn5, with 20 S at 0.79 Å beneath it as cut"]}, "method": {"name": "r²SCAN on a slab", "program": "dft"}, "notes": ["The cut breaks 3.8 Cu–S (2.30 to 2.31 Å), 1.9 Sn–S (2.44 to 2.45 Å), 1.1 Hg–S (2.56 Å) and 0.8 Zn–S (2.36 Å) bonds per nm², for the two new faces together.", "The slab's two sides differ, so its energy and stress are their means, and any pair of numbers is in the order of the terminations.", "The slab is bare and stoichiometric. A learned potential (PET-OMat) chose its cut.", "The values leave out spin–orbit coupling.", "The remaining notes are on the crystal's structure and ground state.", "r²SCAN puts Cu's and Ag's filled d levels too high, so such a compound's gap is typically 0.6 to 1.1 eV too narrow, and can close."], "caution": "Some of these results are doubtful; see the notes after them.", "structure": {"cell": {"a": 12.218, "b": 5.508, "c": 24.617, "beta": 90.49}, "sites": [["Cu", "4c", -0.0058, 0, 0.2557], ["Cu", "4c", 0.105, 0.5008, 0.6449], ["Cu", "4c", 0.0957, 0.5053, 0.1529], ["Cu", "4c", 0.1979, 0.0042, 0.0504], ["Cu", "4c", 0.202, -0.0039, 0.5485], ["Hg", "2a", 0, 0.5002, 0], ["Hg", "4c", 0.2081, 0.5016, 0.7958], ["Zn", "4c", 0.0949, -0.0017, 0.4031], ["Sn", "2b", 0, 0.4981, 0.5], ["Sn", "4c", 0.1031, 0.0024, 0.8974], ["Sn", "4c", 0.1915, 0.5002, 0.3067], ["S", "4c", 0.0408, 0.7631, 0.8196], ["S", "4c", 0.0352, 0.7576, 0.3295], ["S", "4c", 0.0581, 0.2393, 0.5754], ["S", "4c", 0.0584, 0.2447, 0.0822], ["S", "4c", 0.1274, 0.2681, 0.2284], ["S", "4c", 0.1469, 0.2398, 0.7151], ["S", "4c", 0.1564, 0.7521, 0.4755], ["S", "4c", 0.1652, 0.7648, 0.9755], ["S", "4c", 0.2351, 0.7461, 0.1217], ["S", "4c", 0.2512, 0.7362, 0.6183]], "relaxed_in": "r²SCAN", "starting_structure": "a calculated one from the Materials Project", "slab": {"atoms": 240, "thickness_A": 19.0, "surface_cell": {"a": 6.7, "b": 38.97, "gamma": 90.0}}}, "values": {"mean_surface_energy_J_per_m2": null, "ionisation_energy_eV": null, "electron_affinity_eV": null}, "ground_state": {"method": "r²SCAN", "program": "dft", "energy_above_hull_meV_per_atom": 8, "magnetic_order": "none"}, "notes_on_the_results": {"notes": ["Those differ slightly, which adds to the error of any difference between the runs, and can by itself fail a check.", "As cut, the slab seems to have an electric field inside, from a polar cut or from charge that passes between its sides, and it wasn't relaxed. Another termination of this face needn't have one. Such a field tilts a slab's levels, and makes its energy depend on its thickness. So its figures are unreliable, and none is given as a value.", "The remaining notes are on the crystal's structure and ground state.", "The ground state's band edges weren't searched for again with spin–orbit coupling, so its gap with that may be too wide."], "on_the_method": {"known_error": "None applies, since it gives no value."}}, "run_times": {"this_property": ["The learned potential PET-OMat, first guess at the structure, which DFT may not use (40 atoms): 13 s on 4 vCPUs (AMD EPYC).", "The learned potential PET-OMat, screening and relaxations of candidate slabs, 8 runs: from 8 s (at most 128 atoms) to 8.0 min (at most 128 atoms, 13 faces) on 16 vCPUs, summing to 23 min.", "r²SCAN single point, 38 runs: from 36 s (40 atoms, 55 k-points) to 17 min (120 atoms, 30 k-points, cell with vacuum) on 16 vCPUs, summing to 3.6 h.", "r²SCAN single point, 12 runs (cell with vacuum): from 11 min (240 atoms, 6 k-points) to 26 min (240 atoms, 18 k-points) on 32 vCPUs (Intel Xeon), summing to 3.5 h.", "r²SCAN single point, 3 runs (40 atoms): from 11 s (306 k-points) to 12 s (378 k-points) on one H100 GPU, summing to 35 s.", "r²SCAN single point, 3 runs: from 2.3 min (80 atoms, 36 k-points) to 11 min (120 atoms, 18 k-points, cell with vacuum) on 16 vCPUs (AMD EPYC), summing to 20 min.", "r²SCAN single point (80 atoms, 18 k-points, cell with vacuum): 7.6 min on 4 vCPUs (AMD EPYC).", "r²SCAN relaxation in a fixed cell, 3 runs (cell with vacuum, 5 steps): from 2.2 min (80 atoms, 8 k-points) to 17 min (120 atoms, 12 k-points) on 16 vCPUs, summing to 23 min.", "r²SCAN relaxation in a fixed cell, 2 runs (200 atoms, 12 k-points, cell with vacuum): 13 min (6 steps) and 17 min (7 steps) on 32 vCPUs (Intel Xeon).", "r²SCAN relaxation in a fixed cell, 16 runs (cell with vacuum): from 60 s (40 atoms, 16 k-points, 5 steps) to 17 min (120 atoms, 14 k-points, 6 steps) on 16 vCPUs, summing to 1.9 h.", "HSE06 single point with band energies (40 atoms, 15 k-points, bands at 1 k-point): 2.1 min on 32 vCPUs (Intel Xeon).", "HSE06 single point (40 atoms, 15 k-points): 3.8 min on 32 vCPUs (AMD EPYC).", "HSE06 single point with band energies (40 atoms, 15 k-points, bands at 5 k-points): 1.8 min on 32 vCPUs (AMD EPYC).", "r²SCAN single point with band energies, 5 runs: from 31 s (40 atoms, 25 k-points, bands at 1 k-point) to 21 min (160 atoms, 18 k-points, bands at 18 k-points, cell with vacuum) on 16 vCPUs (Intel Xeon), summing to 52 min.", "HSE06 single point, 6 runs (cell with vacuum): from 3.3 min (40 atoms, 12 k-points) to 14 min (80 atoms, 4 k-points) on 16 vCPUs, summing to 54 min.", "Together these used 268 vCPU-hours and 35 s of an H100.", "These runs were for 12 cuts of its faces together."]}}